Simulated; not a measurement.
{"formula": "CaMg(CO3)2", "space_group": "R-3", "property": "an error bar on a formation energy", "method": {"name": "BEEF-vdW's ensemble, starting from the crystal as relaxed in r²SCAN", "program": "VASP 6.6.1", "settings": {"compare": "elements"}, "run_in": "BEEF-vdW", "as_run": ["Energies in BEEF-vdW, by VASP. Each spread is one standard deviation over its ensemble of functionals, with the structures and densities held.", "The crystal was relaxed again in BEEF-vdW, and its volume grew by 5.2%."], "by_quantity": ["formation energy: BEEF-vdW, with its ensemble's spread"], "in_general": "The crystal, its elements and competing phases are relaxed in BEEF-vdW, a trained functional with an ensemble of variants (Wellendorff et al., 2012). Of our 124 nonmagnetic compounds, 65% had a measured enthalpy within one spread. BEEF-vdW's formation enthalpies were 0.18 eV per atom too shallow for insulators, 0.12 for carbides, nitrides and borides, and about right for intermetallics. The spread misses errors that all variants share, as in NiO. VASP gives the energies, their parts, forces and stresses, and ASE makes the ensemble's members from the parts. Our own scripts step the structures to their minima, take differences between phases, and work out the members' spread and shares."}, "notes": ["Energies in BEEF-vdW, by VASP. Each spread is one standard deviation over its ensemble of functionals, with the structures and densities held.", "It wasn't set against any competing phase."], "values": {"formation_energy_in_BEEF-vdW_in_eV_per_atom": -2.191, "spread_of_the_formation_energy_over_BEEF-vdW's_ensemble_in_eV_per_atom": 0.183}, "structure": {"cell": {"a": 4.81, "c": 15.938}, "sites": [["Ca", "3a", 0, 0, 0], ["Mg", "3b", 0, 0, 0.5], ["C", "6c", 0, 0, 0.2427], ["O", "18f", 0.0344, 0.2827, 0.2437]], "relaxed_in": "r²SCAN", "starting_structure": "a measured one from the Crystallography Open Database"}, "notes_on_the_results": {"notes": ["The crystal was relaxed again in BEEF-vdW, and its volume grew by 5.2%.", "Formation energy: −2.191 eV per atom, with a spread of 0.183, from fcc Ca (space group Fm-3m), hcp Mg (space group P6_3/mmc), graphite (space group P6_3/mmc) and O₂ molecules."], "on_the_method": {"uncertainty_of_the_calculation": {"formation energy": "0.18 eV per atom"}}}, "run_times": {"this_calculation": ["VASP, BEEF-vdW single point, 2 runs (10 atoms): 19 s (4×4×4 k-mesh, light settings) and 69 s (196 k-points) on 16 vCPUs (AMD EPYC).", "The learned potential PET-OMat, finite-difference Hessian to precondition DFT's relaxation (10 atoms): 9 s on 4 vCPUs (Intel Xeon).", "VASP, BEEF-vdW relaxation (10 atoms, 4×4×4 k-mesh, 4 steps): 92 s on 16 vCPUs (AMD EPYC).", "VASP, BEEF-vdW single point with its error ensemble, 5 runs: from 15 s (1 atom, 14×14×14 k-mesh) to 4.4 min (2 atoms, 1 k-point, spin-polarised) on 16 vCPUs (AMD EPYC), summing to 7.0 min.", "Together these used 2.7 vCPU-hours."]}}